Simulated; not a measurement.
{"formula": "CoPd2Te6", "space_group": "C2/m", "property": "plasma frequency and Fermi velocity", "method": {"name": "r²SCAN+rVV10", "program": "The DFT code and BoltzTraP2 26.3.1", "known_error": "In our tests on 28 metals, its plasma frequencies missed the measured ones by 13% in the median and were mostly too high, most of all in the magnets Fe and FeSn, at 1.7 and 2.6 times the measured."}, "notes": ["BoltzTraP2 interpolated the bands from 1986 irreducible k-points. The sums over the Fermi surface are at 300 K, without spin–orbit coupling. The plasma frequency is Drude's, unscreened. All electrons are taken to have one mean free path λ, which isn't calculated. Correlations that make electrons heavier are left out."], "structure": {"cell": {"a": 12.552, "b": 3.952, "c": 8.682, "beta": 94.02}, "sites": [["Co", "2a", 0, 0, 0], ["Pd", "4i", 0.3353, 0, 0.67], ["Te", "4i", 0.1342, 0, 0.5321], ["Te", "4i", 0.189, 0, 0.1256], ["Te", "4i", 0.4684, 0, 0.1818]], "relaxed_in": "r²SCAN+rVV10", "starting_structure": "a calculated one from the Alexandria database"}, "values": {"plasma_frequency_eV": 3.84, "rms_fermi_velocity_1e5_m_per_s": 6.17, "resistivity_times_mean_free_path_1e-16_ohm_m2": 23.5, "lowest_plasma_frequency_eV": 3.13, "highest_plasma_frequency_eV": 4.2, "resistivity_times_mean_free_path_along_best_axis_1e-16_ohm_m2": 20.2, "resistivity_times_mean_free_path_along_worst_axis_1e-16_ohm_m2": 33.1}, "ground_state": {"method": "r²SCAN+rVV10", "program": "dft", "energy_above_hull_meV_per_atom": 11, "magnetic_order": "none"}, "notes_on_the_results": {"notes": ["The plasma frequency is 4.20 eV at 17° from [101], 4.11 along b and 3.13 at 3° from [10−1], with a root mean square of 3.84. On their own k-mesh, these sums have 0.35 states per eV and atom at the Fermi level.", "The resistivity times λ is 20.2 × 10⁻¹⁶ Ω m² at 14° from [101], 20.9 along b and 33.1 at 6° from [10−1], with a harmonic mean of 23.5.", "The remaining notes are on the crystal's structure and ground state.", "The crystal lies 11 meV per atom above another structure of this formula, one built by analogy with a form of Pd₂AuTe₆, in space group P-31m."]}, "run_times": {"this_property": ["r²SCAN+rVV10 single point with band energies, 8 runs (9 atoms, 240 k-points): from 14 s (bands at 112 k-points) to 30 s (bands at 320 k-points) on 16 vCPUs, summing to 3.1 min.", "BoltzTraP2, band interpolation and Boltzmann transport, 4 runs (9 atoms, 6 bands): from 7 s (760 irreducible k-points) to 19 s (1,986 irreducible k-points) on 4 vCPUs (Intel Xeon), summing to 42 s.", "Together these used 53 vCPU-minutes."]}}